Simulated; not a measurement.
{"formula": "Sr2PdAuN", "space_group": "P4/mmm", "property": "Bader charges", "method": {"name": "r²SCAN, with Bader's analysis of the density", "program": "our DFT code", "known_error": "In our tests on over 100 crystals, our DFT code's and VASP's mean charges of an element differed by 0.01 e in the median, and by about 0.3 e at most, in perchlorates, where our DFT code's match a calculation with all the electrons."}, "notes": ["A Bader charge is not an oxidation state: in a salt it's usually smaller, and in an alloy it also counts how the atoms share the space.", "Our own script averages the atoms' charges, and gives any maximum of the density on a bond between two like atoms of a non-metal or metalloid to those atoms.", "Electrons between the atoms, as in an electride, count as an atom's unless the density has a maximum there.", "The values leave out spin–orbit coupling."], "caution": "The crystal's structure or ground state is in some doubt; see the notes after the results.", "values": {"mean_charges_e": {"Sr": 1.41, "Pd": -0.22, "Au": -1.2, "N": -1.41}, "mean_basin_volumes_Å3": {"Sr": 18.5, "Pd": 24.3, "Au": 35.7, "N": 13.8}}, "structure": {"cell": {"a": 5.284, "c": 3.97}, "sites": [["Sr", "2e", 0, 0.5, 0.5], ["Pd", "1a", 0, 0, 0], ["Au", "1c", 0.5, 0.5, 0], ["N", "1b", 0, 0, 0.5]], "relaxed_in": "r²SCAN", "starting_structure": "a calculated one from the Alexandria database"}, "ground_state": {"method": "r²SCAN", "program": "our DFT code", "energy_above_hull_meV_per_atom": 55, "magnetic_order": "antiferromagnetic", "kind_of_order_is_decided_in_this_method": false}, "notes_on_the_results": {"notes": ["The remaining notes are on the crystal's structure and ground state.", "The magnetic order is undecided, since the lowest states are too close to rank with confidence. Only some starts reach its moments, and DFT often gives such a metal moments that the real one lacks, so this one's may not be real."]}, "run_times": {"this_property": ["Our DFT code, r²SCAN single point with Bader charges (10 atoms, 400 k-points, spin-polarised): 16 s on 16 vCPUs (AMD EPYC)."]}}